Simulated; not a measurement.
{"material": "amorphous Ge₀.₇Si₀.₃O₂ on monolayer WS₂", "family": "amorphous insulators on monolayer channels", "design": {"channel": "WS2", "host": "Ge", "guest": "Si", "share": 0.3, "nitrogen": 0}, "what": "one cell of amorphous Ge₀.₇Si₀.₃O₂", "formula": "Ge26O74Si11", "method": "Quenched from the melt with the learned potential PET-MAD, which also gave the vibrations, and relaxed with its cell in r²SCAN (our DFT code). The gap with vibrations is from one snapshot, so its difference from the gap at rest is noisy. A gap is at Γ. It passes over one filled level for every 20 anions, and up to as many empty ones that are spread over fewer than ten atoms. The optical permittivity is from r²SCAN in VASP.", "check_against_measurements": {"summary": "This method failed its check, against 20 barriers for holes by photoemission on MoS₂ and WS₂ of one or more layers. A change of insulator was 1.31 eV off (root mean square), where 0.5 was allowed and predicting no change gives 1.28. The values were 1.0 eV off, and the worst, one each of TiO₂ and ZnO, 2.5 eV. Three changes of channel on silica were 0.95 eV off, against 0.57. Six conduction edges by internal photoemission were from 0.4 eV too low to 1.4 eV too high. These figures are from before hydrogen was tethered to the anions in the melt. The channel's gap, which the barrier for electrons subtracts, is unchecked, as are the density, the permittivity and the bonds.", "properties": {}}, "caveats": ["By our own rule, a cell is partly crystallised if its cations' strongest Bragg peak is over half a perfect crystal's. Glassy ones have 0.15 to 0.4 of it, and some lie between.", "The hybrid's gaps of these glasses can miss those of real films by about 2 eV either way. Silica's is 9.9 eV against a measured 8.9 (Afanas'ev and Stesmans, 2000)."], "quench_ps": 13.8, "partly_crystallised": false, "density_g_cm3": 3.114, "optical_permittivity_zz": 2.393, "gap_ev": {"r2scan": 3.716, "hse06": 4.936, "dielectric_dependent_pbe0": 7.534, "dielectric_dependent_pbe0_with_vibrations": 7.436}, "cations": {"Ge": {"anions_around": 4.038, "median_bond_angstrom": 1.747}, "Si": {"anions_around": 4.0, "median_bond_angstrom": 1.621}}, "largest_force_left_ev_angstrom": 0.045, "structure_from_learned_potential": {"lattice_angstrom": [[12.202, 0.0, 0.0], [0.0, 12.202, 0.0], [0.0, 0.0, 12.202]], "sites_fractional": [["O", 0.6567, 0.3968, 0.3389], ["O", 0.0032, 0.6777, 0.3111], ["O", 0.7556, 0.4334, 0.8155], ["Ge", 0.7185, 0.2773, 0.2795], ["O", 0.0801, 0.0706, 0.9212], ["Si", 0.1911, 0.0, 0.9477], ["Ge", 0.8283, 0.9125, 0.7115], ["O", 0.5807, 0.5883, 0.2308], ["O", 0.1645, 0.1984, 0.0767], ["O", 0.0078, 0.194, 0.4946], ["O", 0.5384, 0.105, 0.8375], ["O", 0.7229, 0.9941, 0.7605], ["O", 0.2702, 0.2956, 0.2243], ["O", 0.8101, 0.6789, 0.4527], ["O", 0.5341, 0.1296, 0.5949], ["Si", 0.5198, 0.482, 0.971], ["Ge", 0.643, 0.0181, 0.8782], ["Si", 0.1574, 0.915, 0.3828], ["O", 0.9541, 0.4698, 0.6957], ["Si", 0.672, 0.3377, 0.8493], ["O", 0.4502, 0.5628, 0.8912], ["Ge", 0.5406, 0.1917, 0.4637], ["Ge", 0.6609, 0.6186, 0.1178], ["Ge", 0.6394, 0.7859, 0.9477], ["O", 0.4815, 0.6056, 0.6666], ["O", 0.8536, 0.247, 0.3282], ["O", 0.1968, 0.883, 0.8835], ["O", 0.7317, 0.2573, 0.935], ["Ge", 0.95, 0.7341, 0.831], ["O", 0.4434, 0.4644, 0.0791], ["O", 0.9878, 0.8036, 0.4988], ["O", 0.4136, 0.7261, 0.4993], ["Ge", 0.9524, 0.6747, 0.4434], ["O", 0.2453, 0.0113, 0.3348], ["O", 0.8754, 0.1662, 0.1012], ["O", 0.3909, 0.2366, 0.7501], ["Si", 0.1627, 0.6719, 0.7091], ["O", 0.5902, 0.7365, 0.0716], ["Ge", 0.8292, 0.5251, 0.7387], ["O", 0.6227, 0.7023, 0.831], ["O", 0.1027, 0.3626, 0.5872], ["Ge", 0.3051, 0.2202, 0.1084], ["O", 0.332, 0.9572, 0.5442], ["O", 0.8468, 0.6358, 0.8264], ["O", 0.3433, 0.6239, 0.2233], ["Si", 0.5411, 0.4258, 0.4], ["Ge", 0.7383, 0.1777, 0.0555], ["Ge", 0.4497, 0.5297, 0.2066], ["Ge", 0.5264, 0.1905, 0.7234], ["O", 0.1028, 0.9803, 0.4836], ["O", 0.1984, 0.9681, 0.0794], ["O", 0.7081, 0.0489, 0.0004], ["Si", 0.511, 0.6458, 0.543], ["O", 0.9826, 0.3042, 0.9751], ["Ge", 0.9476, 0.1509, 0.3702], ["Ge", 0.3172, 0.209, 0.8685], ["O", 0.1394, 0.3341, 0.3867], ["O", 0.9155, 0.8719, 0.8157], ["O", 0.7783, 0.8124, 0.9736], ["O", 0.7519, 0.575, 0.6294], ["O", 0.7974, 0.3637, 0.1584], ["O", 0.6189, 0.7222, 0.5425], ["O", 0.5547, 0.3756, 0.9013], ["O", 0.2977, 0.0704, 0.9076], ["Ge", 0.1273, 0.2811, 0.2542], ["Ge", 0.9198, 0.3055, 0.1133], ["O", 0.4425, 0.4332, 0.3093], ["O", 0.1582, 0.5533, 0.652], ["O", 0.6388, 0.5273, 0.0107], ["O", 0.3735, 0.2644, 0.9917], ["O", 0.903, 0.993, 0.6199], ["Si", 0.0418, 0.7721, 0.2261], ["O", 0.1461, 0.7252, 0.1588], ["Ge", 0.2882, 0.7344, 0.1538], ["Si", 0.7445, 0.6933, 0.5685], ["O", 0.5363, 0.5406, 0.4677], ["O", 0.802, 0.6373, 0.1275], ["O", 0.9388, 0.8134, 0.1549], ["O", 0.5073, 0.3296, 0.486], ["O", 0.2122, 0.6606, 0.832], ["O", 0.3698, 0.0989, 0.1577], ["O", 0.3415, 0.8557, 0.2145], ["Si", 0.1202, 0.2658, 0.4982], ["O", 0.6364, 0.2804, 0.7334], ["O", 0.0791, 0.8869, 0.2833], ["Ge", 0.307, 0.813, 0.5321], ["O", 0.9865, 0.7148, 0.9685], ["Ge", 0.4892, 0.6619, 0.7968], ["O", 0.0324, 0.3611, 0.1844], ["O", 0.8991, 0.0163, 0.3925], ["O", 0.6546, 0.1794, 0.3831], ["O", 0.2332, 0.7635, 0.6428], ["O", 0.4032, 0.7773, 0.8081], ["Ge", 0.2848, 0.7695, 0.889], ["Ge", 0.0897, 0.2141, 0.9519], ["Si", 0.0527, 0.4845, 0.607], ["Ge", 0.962, 0.9452, 0.5008], ["O", 0.2227, 0.8057, 0.4163], ["Ge", 0.8722, 0.7399, 0.0541], ["O", 0.1842, 0.2647, 0.8544], ["O", 0.2257, 0.1803, 0.5198], ["O", 0.3313, 0.7369, 0.019], ["O", 0.6534, 0.2047, 0.1682], ["O", 0.0609, 0.1522, 0.2777], ["O", 0.7918, 0.7937, 0.6408], ["Ge", 0.2914, 0.9854, 0.1865], ["O", 0.426, 0.1241, 0.4027], ["O", 0.037, 0.7126, 0.7207], ["Ge", 0.3091, 0.0774, 0.4655], ["O", 0.5683, 0.9028, 0.9151], ["O", 0.0054, 0.5556, 0.5027]]}, "structure_after_r2scan": {"lattice_angstrom": [[12.178, 0.481, 0.315], [0.481, 12.198, 0.15], [0.315, 0.15, 12.167]], "sites_fractional": [["O", 0.6408, 0.3835, 0.3411], ["O", 0.0361, 0.6787, 0.3143], ["O", 0.7562, 0.4244, 0.7983], ["Ge", 0.7121, 0.2692, 0.2763], ["O", 0.0773, 0.0864, 0.9143], ["Si", 0.1912, 0.0117, 0.9378], ["Ge", 0.8134, 0.9027, 0.7095], ["O", 0.5769, 0.5749, 0.2391], ["O", 0.1562, 0.2071, 0.0674], ["O", 0.0015, 0.2047, 0.4981], ["O", 0.5346, 0.1183, 0.8481], ["O", 0.7021, 0.9853, 0.7618], ["O", 0.2548, 0.305, 0.2113], ["O", 0.8314, 0.6812, 0.4447], ["O", 0.5463, 0.1198, 0.5995], ["Si", 0.5316, 0.4857, 0.9762], ["Ge", 0.6359, 0.0202, 0.8893], ["Si", 0.1618, 0.9143, 0.3772], ["O", 0.9685, 0.4681, 0.7053], ["Si", 0.6758, 0.3324, 0.8395], ["O", 0.4655, 0.5784, 0.9018], ["Ge", 0.5392, 0.1774, 0.4647], ["Ge", 0.6615, 0.6067, 0.126], ["Ge", 0.6317, 0.7916, 0.968], ["O", 0.5185, 0.6061, 0.6783], ["O", 0.8478, 0.2475, 0.3258], ["O", 0.1964, 0.896, 0.8735], ["O", 0.7391, 0.2505, 0.925], ["Ge", 0.9376, 0.7184, 0.8433], ["O", 0.4535, 0.4616, 0.0857], ["O", 0.9945, 0.8026, 0.5046], ["O", 0.4175, 0.7169, 0.5136], ["Ge", 0.9738, 0.6766, 0.4453], ["O", 0.2485, 0.0087, 0.3289], ["O", 0.8811, 0.1695, 0.0945], ["O", 0.3923, 0.2468, 0.7396], ["Si", 0.1643, 0.6654, 0.7171], ["O", 0.579, 0.726, 0.0842], ["Ge", 0.8358, 0.5217, 0.7408], ["O", 0.6276, 0.7239, 0.8415], ["O", 0.1165, 0.3584, 0.5877], ["Ge", 0.2939, 0.2278, 0.0961], ["O", 0.3265, 0.9488, 0.5427], ["O", 0.8409, 0.6215, 0.8388], ["O", 0.3405, 0.6295, 0.2161], ["Si", 0.5259, 0.4158, 0.409], ["Ge", 0.7455, 0.1721, 0.0485], ["Ge", 0.4479, 0.5272, 0.2124], ["Ge", 0.531, 0.1915, 0.722], ["O", 0.1022, 0.9785, 0.4812], ["O", 0.1999, 0.9774, 0.0698], ["O", 0.7189, 0.0454, 0.9962], ["Si", 0.5228, 0.6364, 0.5476], ["O", 0.9707, 0.3219, 0.9708], ["Ge", 0.948, 0.1564, 0.3768], ["Ge", 0.3124, 0.2183, 0.8572], ["O", 0.1222, 0.3416, 0.382], ["O", 0.8881, 0.8536, 0.8193], ["O", 0.7676, 0.8117, 0.9993], ["O", 0.7718, 0.5802, 0.6273], ["O", 0.7798, 0.3668, 0.1596], ["O", 0.6282, 0.7057, 0.5179], ["O", 0.5613, 0.3805, 0.901], ["O", 0.2965, 0.0786, 0.894], ["Ge", 0.1135, 0.2896, 0.2511], ["Ge", 0.9075, 0.3115, 0.1102], ["O", 0.4266, 0.4396, 0.3234], ["O", 0.1716, 0.5438, 0.666], ["O", 0.6496, 0.5222, 0.0143], ["O", 0.3628, 0.2731, 0.9776], ["O", 0.8986, 0.9855, 0.6295], ["Si", 0.0501, 0.7772, 0.224], ["O", 0.1512, 0.7409, 0.1384], ["Ge", 0.2941, 0.7425, 0.1393], ["Si", 0.7526, 0.6933, 0.5565], ["O", 0.5309, 0.5234, 0.4829], ["O", 0.7986, 0.6302, 0.145], ["O", 0.9334, 0.808, 0.1691], ["O", 0.4907, 0.3144, 0.4891], ["O", 0.2184, 0.6656, 0.8361], ["O", 0.3633, 0.1039, 0.1465], ["O", 0.3444, 0.8577, 0.2005], ["Si", 0.1154, 0.2677, 0.4938], ["O", 0.6388, 0.2761, 0.7281], ["O", 0.0838, 0.8895, 0.281], ["Ge", 0.3038, 0.8071, 0.5339], ["O", 0.9759, 0.7018, 0.9792], ["Ge", 0.5055, 0.6734, 0.802], ["O", 0.0123, 0.3663, 0.1815], ["O", 0.9014, 0.0246, 0.4018], ["O", 0.6549, 0.1659, 0.3789], ["O", 0.2194, 0.7596, 0.6406], ["O", 0.4037, 0.7829, 0.7895], ["Ge", 0.2857, 0.7773, 0.8776], ["Ge", 0.0824, 0.2278, 0.9444], ["Si", 0.0704, 0.4829, 0.6164], ["Ge", 0.9639, 0.945, 0.5066], ["O", 0.2324, 0.8033, 0.4128], ["Ge", 0.8659, 0.7359, 0.0751], ["O", 0.177, 0.2788, 0.8446], ["O", 0.2216, 0.1754, 0.5054], ["O", 0.3426, 0.7513, 0.0041], ["O", 0.657, 0.2, 0.1642], ["O", 0.0637, 0.1572, 0.2804], ["O", 0.7754, 0.8002, 0.6254], ["Ge", 0.291, 0.9903, 0.1735], ["O", 0.434, 0.1068, 0.4061], ["O", 0.0338, 0.6994, 0.7344], ["Ge", 0.3092, 0.0672, 0.457], ["O", 0.5584, 0.9166, 0.9464], ["O", 0.0291, 0.5598, 0.5123]]}, "run_times": ["r²SCAN and HSE06 on the channel in our DFT code, 2 runs (3 to 12 atoms): 22 to 28 s each on 16 vCPUs (AMD EPYC, Intel Xeon).", "melt, quench and vibrations of the glass with PET-MAD, 6 runs (111 atoms): 1,515 to 1,641 s each on 4 vCPUs (AMD EPYC).", "r²SCAN relaxation of the glass in our DFT code, 6 runs (111 atoms): 100 to 684 s each on 16 vCPUs (AMD EPYC).", "levels of the glass in our DFT code, once with HSE06 and twice with dielectric-dependent PBE0, 6 runs (111 atoms): 326 to 715 s each on 16 vCPUs (AMD EPYC, Intel Xeon).", "melt and quench of the film with PET-MAD, 16 runs (141 atoms): 900 to 4,262 s each on 4 vCPUs (AMD EPYC, Intel Xeon).", "relaxation of the sheet on the film with PET-MAD and D3, 16 runs (177 atoms): 357 to 1,102 s each on 4 vCPUs (AMD EPYC, Intel Xeon).", "r²SCAN+rVV10 relaxation of the stack in our DFT code, 16 runs (177 atoms): 71 to 198 s each on 16 vCPUs (AMD EPYC, Intel Xeon)."]}